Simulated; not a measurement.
{"formula": "La2Au4ZnBi", "space_group": "P-3m1", "property": "optical response and colour of a metal", "method": {"name": "r²SCAN", "program": "dft", "known_error": "In our tests on 21 metals, its reflectance near 633 nm missed the measured one by 4 percentage points in the median, but by 19 to 28 in copper, TiN and AuAl₂, and in an earlier test by 38 in VN."}, "notes": ["The spectrum is that of independent particles, without local fields or spin–orbit coupling. The free electrons' damping isn't calculated, but taken as 0.1 eV. The transitions between bands are smeared by 0.1 eV, and their lifetimes, which would smooth peaks and dips, are left out.", "A reflectance is a flat surface's at normal incidence, and the colour is that of its mirror reflection in daylight. They and ε are means over polarisations. The film is free-standing and has that mean ε, and the sunlight is AM1.5G. The sphere is far smaller than the wavelength, and a value for a range is a mean over photon energy. The dip is the lowest clear local minimum from 390 to 750 nm, and its place is only rough.", "r²SCAN puts the filled d bands of Au too high, so any transitions from them begin too low, in a true metal by some tenths of an eV. r²SCAN misplaces the f levels of La, so the transitions from or to them are unreliable.", "The lowest plasmon is taken as the first energy at which ε₁ rises through zero with an ε₂ under 2, or under 5 if that zero is sharp. The strongest peak of energy loss can lie far higher. Over 8 eV ε₁ often grazes zero, so the plasmon can be many eV wide, and another zero could have counted. Its energy hasn't been tested against measurement."], "values": {"unscreened_plasma_energy_of_free_electrons_eV": 3.4, "least_unscreened_plasma_energy_over_polarisations_eV": 2.4, "polarisation_of_plasmon_and_onset": "across c", "lowest_plasmon_eV": 11.99, "interband_onset_eV": null, "reflectance_percent": {"450 nm": 47, "550 nm": 56, "633 nm": 52, "650 nm": 52}, "permittivity_at_633_nm": {"ε1": 0.78, "ε2": 19}, "dip_in_reflectance": {"wavelength_nm": 720, "reflectance_percent": 51}, "interband_ε2": {"0.5 eV": 57, "0.75 eV": 57, "1 eV": 39, "1.25 eV": 23, "1.5 eV": 17, "2 eV": 19, "3 eV": 11, "5 eV": 5.8}, "colour_CIELAB": {"L*": 79, "a*": -4, "b*": 7, "C*": 7}, "sunlight_absorbed_by_an_opaque_piece_percent": 43, "daylight_through_a_10_nm_film_percent": 26, "width_of_hyperbolic_range_eV": 0.0, "absorption_of_a_small_sphere_in_water_um2_per_um3": {"400 to 700 nm": 18, "700 to 1350 nm": 6.3}, "mean_interband_ε2_from_800_to_2500_nm": 38}, "structure": {"cell": {"a": 4.775, "c": 9.738}, "sites": [["La", "2d", "1/3", "2/3", 0.248], ["Au", "2d", "1/3", "2/3", 0.6276], ["Au", "2d", "1/3", "2/3", 0.9319], ["Zn", "1a", 0, 0, 0], ["Bi", "1b", 0, 0, 0.5]], "relaxed_in": "r²SCAN", "starting_structure": "a calculated one from the Open Quantum Materials Database"}, "ground_state": {"method": "r²SCAN", "program": "dft", "energy_above_hull_meV_per_atom": 68, "magnetic_order": "none"}, "notes_on_the_results": {"notes": ["The free electrons' plasma energy is 3.40 eV (3.8 across c and 2.4 along c). The plasmon is given for light polarised across c, where the crystal conducts best. That polarisation's ε₁ first rises through zero at 0.58 eV, but with an ε₂ of 68 that is too damped to count as a plasmon. The lowest zero that is sharp, or has little loss, is the plasmon at 11.99 eV.", "Up to 8 eV, the mean ε₂ of the transitions between bands has a local peak of 7.3 at 5.8 eV. For light polarised across c, the ε₂ of the transitions between bands is already over 1 at 0.3 eV, the lowest energy that is looked at, so no onset is given. A clear window, in which it stays under 1 just above the plasmon, is looked for only where the plasmon lies under 5 eV.", "At 633 nm, by axis, ε is −1.6 + 20i across c and 5.6 + 16i along c. Depending on the polarisation, it reflects 55% across c and 46% along c, a contrast of 9 points.", "The absorption of a small sphere of it in water has no strong, clear peak between 0.5 and 5 eV, but rises to 65 μm² per μm³ by 5 eV. The sphere's plasmon needs ε₁ near −3.5 and a small ε₂.", "From 1.28 eV to 3.30 eV, ε₁ is negative for one polarisation and positive for another, and that is the widest of several such stretches. But to count as hyperbolic it has to be larger in size than ε₂ in both, and no such range is 0.05 eV wide. Within that stretch it comes nearest at 1.49 eV, where ε is −5.4 + 19i across c and 4.4 + 16i along c."]}, "run_times": {"this_property": ["r²SCAN single point with independent-particle optics (8 atoms, 405 k-points, 142 bands, k·p interpolation between the k-points): 91 s on 4 vCPUs (AMD EPYC)."]}}